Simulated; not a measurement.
{"formula": "CaAlO(BO3)", "space_group": "Ccc2", "property": "lattice thermal conductivity", "of": {"temperature_K": 300}, "method": {"name": "the phonons' Boltzmann equation with three-phonon, four-phonon and isotope scattering, and wave-like tunnelling between branches, on forces from r²SCAN", "program": "The DFT code, phono3py 4.13 and FourPhonon 1.3, with our own scripts for the force constants", "known_error": "In our test of r²SCAN near 300 K on 44 crystals that are bonded in three dimensions, it lay typically 13% above single crystals' measured values and 50% above polycrystals', and one in ten was off by a factor of 2."}, "notes": ["The conductivity is a mean over directions, for the perfect lattice as it is at 0 K, whether or not that survives to this temperature.", "The force constants were fitted to the forces in 70 randomly displaced supercells, with Born charges found by perturbation theory with r²SCAN.", "The strongest bonds set the cubic forces' share, which says little of a loosely held atom.", "The carriers' medians are weighted by the heat that each mode carries, and that of the free path needn't be the product of the other two. These medians follow whichever modes still carry the heat, so more scattering can raise them.", "Branches are counted from the lowest at each wavevector.", "The phonons' mesh has 210 wavevectors, and a listed mode's share of the heat is that of all its equivalent wavevectors together. The modes nearest Γ also stand for the longer waves that the mesh misses, so their shares, and those of the lowest frequencies, depend on the mesh.", "Tunnelling between branches is in the conductivity, and is left out of the shares of the heat and of the medians.", "The grains' walls are taken to scatter every phonon. The values by axis within one grain have the bulk crystal's tunnelling.", "An element's sites are numbered in the order in which the structure lists them.", "Wavevectors q are in the reciprocal axes of the conventional cell. After ≡ comes the shortest equivalent one.", "The remaining notes are on the crystal's structure and ground state.", "The gap in r²SCAN is typically 20 to 30% too narrow, by our tests."], "values": {"conductivity_W_per_m_K": 3.7, "conductivity_by_axis_W_per_m_K": {"a": 3.7, "b": 2.9, "c": 4.7}, "isotopically_pure_conductivity_W_per_m_K": 3.8, "conductivity_in_100_nm_grains_W_per_m_K": 2.8, "conductivity_by_axis_within_one_100_nm_grain_W_per_m_K": {"a": 2.6, "b": 1.9, "c": 3.9}, "frequency_below_which_heat_is_carried_in_100_nm_grains_cm-1": {"50%": 75, "90%": 380}, "percent_of_heat_by_the_lowest_three_branches_in_100_nm_grains": 58, "lattice_thermal_diffusivity_mm2_per_s": 1.8, "isochoric_heat_capacity_MJ_per_m3_K": 2.05, "heat_carriers": {"median_free_path_nm": 25, "median_speed_km_per_s": 3.4, "median_lifetime_ps": 6.7, "percent_of_heat_capacity_that_carries_half_the_heat": 0.83}, "frequency_below_which_heat_is_carried_cm-1": {"50%": 62, "90%": 340}, "percent_of_heat_by_frequency_cm-1": {"0 to 100": 71, "100 to 200": 12, "200 to 300": 6, "300 to 400": 5, "400 to 500": 1, "500 to 600": 2, "over 600": 3}, "percent_of_heat_by_branch": {"1": 28, "2": 31, "3": 11, "4": 2, "5": 2, "6": 1, "7 to 84": 25}, "modes_that_carry_the_most_heat": [{"branch": 2, "at": "q = (0, 1/3, 0)", "equivalent_wavevectors": 2, "frequency_cm-1": 25, "speed_km_per_s": 3.6, "lifetime_ps": 79, "percent_of_heat": 5.6}, {"branch": 1, "at": "q = (1/5, 0, 0)", "equivalent_wavevectors": 2, "frequency_cm-1": 27, "speed_km_per_s": 3.4, "lifetime_ps": 57, "percent_of_heat": 4.2}, {"branch": 2, "at": "q = (1/5, 0, 0)", "equivalent_wavevectors": 2, "frequency_cm-1": 33, "speed_km_per_s": 4.0, "lifetime_ps": 31, "percent_of_heat": 3.2}, {"branch": 2, "at": "q = (1/5, 0, 1/7)", "equivalent_wavevectors": 4, "frequency_cm-1": 46, "speed_km_per_s": 3.7, "lifetime_ps": 21, "percent_of_heat": 3.2}, {"branch": 1, "at": "q = (0, 1/3, 1/7)", "equivalent_wavevectors": 4, "frequency_cm-1": 42, "speed_km_per_s": 3.7, "lifetime_ps": 20, "percent_of_heat": 2.9}, {"branch": 1, "at": "q = (1/5, 1/3, 0)", "equivalent_wavevectors": 4, "frequency_cm-1": 31, "speed_km_per_s": 2.9, "lifetime_ps": 31, "percent_of_heat": 2.8}, {"branch": 1, "at": "q = (1/5, 1/3, 1/7)", "equivalent_wavevectors": 8, "frequency_cm-1": 42, "speed_km_per_s": 3.5, "lifetime_ps": 12, "percent_of_heat": 2.8}, {"branch": 2, "at": "q = (0, 0, 1/7)", "equivalent_wavevectors": 2, "frequency_cm-1": 33, "speed_km_per_s": 3.9, "lifetime_ps": 25, "percent_of_heat": 2.5}], "heat_capacity_weighted_anharmonic_linewidth_percent_of_frequency": 2.1, "cubic_forces_at_classical_thermal_displacements_percent_of_harmonic": 14, "four_phonon_percent_of_heat_carrying_phonons_scattering": 13, "tunnelling_percent_of_conductivity": 13}, "structure": {"cell": {"a": 8.259, "b": 15.232, "c": 5.751}, "sites": [["Ca", "8d", 0.1426, 0.093, 0], ["Al", "8d", 0.0136, 0.294, 0.2713], ["B", "8d", 0.2368, 0.39, 0.5342], ["O", "8d", 0.0316, 0.2332, 0.018], ["O", "8d", 0.131, 0.0579, 0.5632], ["O", "8d", 0.1511, 0.3671, 0.7316], ["O", "8d", 0.1881, 0.3611, 0.3169]], "relaxed_in": "r²SCAN", "starting_structure": "a measured one from the Crystallography Open Database"}, "ground_state": {"method": "r²SCAN", "program": "dft", "energy_above_hull_meV_per_atom": 10, "magnetic_order": "none"}, "notes_on_the_results": {"notes": ["The conductivity would be 14% higher without four-phonon scattering, and 1% lower in the relaxation-time approximation.", "Our own correction for the longest sound waves, which phono3py's mesh samples poorly, gives 15% of the conductivity.", "Tunnelling isn't calculated again for the mean values without four-phonon scattering, with one isotope of each element and in grains, but is held at 0.47 W/(m K).", "By the fitted force constants, the lowest optical mode at Γ is 84 cm⁻¹, with 71% of its kinetic energy on O (30% on O3 and 25% on O4), 16% on Ca and 13% on B; and the lowest mode of the waves that double the cell, at the zone-boundary point q = (1, 0, 0) ≡ (0, 1, 0), is 42 cm⁻¹, moving the atoms mostly along c, with 51% of its kinetic energy on O (19% on O2 and 12% on O4), 24% on Ca and 16% on Al.", "A separate calculation of its harmonic spectrum, by frozen waves, found no imaginary mode at its own wavevectors."]}, "run_times": {"this_property": ["Drawing of randomly displaced supercells: 4 s on 4 vCPUs (Intel Xeon).", "r²SCAN single point, 74 runs: from 7 s (84 atoms, 4 k-points) to 28 s (140 atoms, 6 k-points) on 16 vCPUs (AMD EPYC), summing to 20 min.", "r²SCAN DFPT permittivity and Born charges with their ground state (28 atoms, 24 k-points, further k-points of its own for the field's response): 17 s on 16 vCPUs (AMD EPYC).", "phono3py and FourPhonon, phonon Boltzmann transport with three-phonon scattering and randomly sampled four-phonon processes, after a fit of force constants to given forces (28 atoms, 210 three-phonon q-points): 6.2 min on 16 vCPUs (Intel Xeon).", "Together these used 7.1 vCPU-hours."]}}